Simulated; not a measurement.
{"formula": "Ca2TiTaO6", "space_group": "P2_1/m", "property": "band gap", "method": {"name": "HSE06, without phonons or spin–orbit coupling, but for the values that name the coupling", "program": "dft", "known_error": "In our tests on seven magnetic oxides of Ti or V, HSE06's gap was 0.9 to 2.2 eV wider than the measured one."}, "notes": ["Whether the gap is direct is judged in the zone of the magnetic cell, which is twice as large as the crystal's primitive cell and folds its bands.", "HSE06 can hold up moments and open a false gap in a compound that is really a metal, as many with one d electron or a mixed valence are.", "That is with the moments along c, and is only an estimate, since a magnet's band edges may be other states in the two methods.", "The remaining notes are on the crystal's structure and ground state.", "r²SCAN+U can choose the wrong magnetic order, or give one to a crystal that really has none.", "A U can give moments to a compound with one d electron that really has none, as it does the metal SrVO₃, and VO₂, whose ions really pair."], "structure": {"cell": {"a": 5.478, "b": 7.697, "c": 5.656, "beta": 90.24}, "sites": [["Ca", "2e", 0.0143, 0.25, 0.4382], ["Ca", "2e", 0.4858, 0.25, 0.9547], ["Ti", "2a", 0, 0, 0], ["Ta", "2d", 0.5, 0, 0.5], ["O", "2e", 0.5974, 0.25, 0.5297], ["O", "2e", 0.9083, 0.25, 0.0253], ["O", "4f", 0.2117, 0.0489, 0.6964], ["O", "4f", 0.3058, 0.0507, 0.2136]], "relaxed_in": "r²SCAN+U (U = 1.4 eV on Ti)", "starting_structure": "a calculated one from the Materials Project"}, "values": {"band_gap_eV": 1.68, "gap_type": "indirect", "least_direct_gap_eV": 1.77, "band_gap_with_spin_orbit_eV": 1.66, "sizes_of_the_largest_moments_within_atomic_spheres_μB": {"Ti": 0.67}}, "ground_state": {"method": "r²SCAN+U", "program": "dft", "energy_above_hull_meV_per_atom": 0, "band_gap_eV": 0.89, "band_gap_with_spin_orbit_eV": 0.87, "magnetic_order": "antiferromagnetic"}, "notes_on_the_results": {"notes": ["The gap with spin–orbit coupling is HSE06's, less the 0.02 eV that the coupling takes from the gap in r²SCAN+U on this structure."]}, "run_times": {"this_property": ["HSE06 single point with band energies (40 atoms, 3×3×3 k-mesh, bands at 8 k-points, spin-polarised): 2.4 min on 32 vCPUs (AMD EPYC)."]}}